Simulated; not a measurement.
{"formula": "NaAgRhCl6", "space_group": "P-31c", "property": "magnetic ground state among collinear orders", "method": {"name": "r²SCAN", "program": "dft", "known_error": "On oxides and halides that come out as metals without a U in our tests, it told rightly whether a magnet has a net moment or is an antiferromagnet in 25 of 44, and gave moments to 32 of 38 that have no magnetic order. Its competing phases and elements may have used any of our builds. Put on one zero, their energies agreed within 0.13 meV per atom in nine of ten, but about one magnetic run in fifty ended in another state."}, "notes": ["The moments are spins alone, and a site's is that within a sphere whose radius is about 0.4 of its atom's shortest bond. That holds only a third to three quarters of a 4d or 5d ion's spin.", "Without a U, r²SCAN can turn an insulating oxide or halide with moments into a metal.", "r²SCAN can give a metal moments that are too large, or that the real one lacks, and can choose the wrong order."], "caution": "Some of these results are doubtful; see the notes after them.", "values": {"magnetic_order": "ferromagnetic", "kind_of_order_is_decided_in_this_method": true, "net_moment_μB_per_formula_unit": 1.0, "magnetisation_T": 0.057, "site_moments_μB": {"Ag": 0.13, "Rh": 0.4, "Cl": 0.06}, "spin_polarisation_at_fermi_level_percent": -87, "whole_band_gap_of_the_insulating_spin_eV": 1.77, "list_of_orders": [{"order": "parallel spins", "energy_meV_per_magnetic_atom": 0}, {"order": "spins opposed in none of the Rh–Rh pairs at 6.49 Å and half at 6.71 Å", "energy_meV_per_magnetic_atom": 13.7}, {"order": "spins opposed in 2/3 of the Rh–Rh pairs at 6.49 Å and 2/3 at 6.71 Å (0.3 μB on Rh)", "energy_meV_per_magnetic_atom": 26}, {"order": "spins opposed in none of the Rh–Rh pairs at 6.49 Å and all at 6.71 Å (0.2 μB on Rh)", "energy_meV_per_magnetic_atom": 28}]}, "structure": {"cell": {"a": 6.494, "c": 11.134}, "sites": [["Na", "2c", "1/3", "2/3", 0.25], ["Ag", "2b", 0, 0, 0], ["Rh", "2d", "2/3", "1/3", 0.25], ["Cl", "12i", 0.0419, 0.3731, 0.6268]], "relaxed_in": "r²SCAN", "starting_structure": "a calculated one from the Alexandria database"}, "ground_state": {"method": "r²SCAN", "program": "dft", "energy_above_hull_meV_per_atom": 60}, "notes_on_the_results": {"notes": ["By their coarse meshes of k-points, the list's energies can be several meV off.", "The polarisation is averaged over about 0.1 eV, and is negative since it favours the minority spin.", "This is the lowest state found from 12 collinear starts. The list's distances and energies, per Rh, are from rougher runs with fewer k-points, on the structure relaxed from parallel spins. With the full k-points, and relaxed only where that promised a gain, the best other state lies 15.7 meV per Rh higher. The list leaves out further states, from +28 up.", "The Rh ions lie on a symmetry axis and, by a rough count from the net moment, may have their d level partly filled. Uniform strains that split it led to no clearly lower state, but no run started from a Jahn–Teller distortion that alternates from ion to ion. So r²SCAN could have missed a gap that needs such a distortion, or an order of the orbitals or charges.", "It is a half-metal, with its gap in the majority spin. The polarisation's average reaches an edge of that gap, so the polarisation isn't a half-metal's 100% in the other spin, and the crystal may only be near one.", "The ground state leaves out spin–orbit coupling, which is strong on Rh, and can change or remove the moments, and with them the order and any gap."]}}